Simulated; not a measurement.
{"formula": "Ni5Pt6Al", "space_group": "C2/m", "property": "magnetocrystalline anisotropy and orbital moments", "method": {"name": "r²SCAN with spin–orbit coupling, in the projected form, by second variation, summed by tetrahedra, without the spins' canting", "program": "dft", "known_error": "On 20 ferromagnetic metals in our tests, given their measured structures and orders, it had the measured easy direction for 16 and the anisotropy constant within a factor of two for 10, but another order can reverse its sign. r²SCAN has no unique form for spins that can tilt. On 60 random magnets with small cells, in the DFT code but with smearing, older PAW data and coarser k-meshes, the spin–orbit part in its multicollinear form, which we trust less, differed from the projected form's by a median of 21%, and had the other sign for 6."}, "notes": ["The anisotropy field is 2K/M, the magnetic hardness is √(K/μ₀M²), and the bound on the energy product is for a coercivity as large as that field.", "The anisotropy is for 0 K, and includes the dipolar energy. We haven't tested the orbital moments against measurements.", "An element's sites are numbered as they come in the structure.", "The remaining notes are on the crystal's structure and ground state.", "r²SCAN can give a metal moments that are too large, or that the real one lacks, and can choose the wrong order."], "caution": "Some of these results are doubtful; see the notes after them.", "values": {"anisotropy_constant_MJ_per_m3": 0.84, "anisotropy_energy_meV_per_magnetic_atom": 0.17, "easy_axis": "b", "hard_axis": "[1 0 −0.83]", "direction_is_clear_of_the_k_point_error": true, "anisotropy_field_T": 4.7, "magnetic_hardness_parameter": 2.29, "bound_on_the_energy_product_kJ_per_m3": 40, "spin_magnetisation_T": 0.45, "orbital_moments_μB": {"spins along b": {"Ni1": 0.02, "Ni2": 0.033, "Ni3": 0.025, "Pt1": 0.066, "Pt2": 0.074, "Al": -0.006}, "spins along [0.12 0 1]": {"Ni1": 0.044, "Ni2": 0.05, "Ni3": 0.055, "Pt1": 0.069, "Pt2": 0.06, "Al": -0.001}}}, "structure": {"cell": {"a": 13.027, "b": 5.47, "c": 4.488, "beta": 94.59}, "sites": [["Ni", "2a", 0, 0, 0], ["Ni", "4i", 0.167, 0, 0.6637], ["Ni", "4i", 0.3329, 0, 0.3385], ["Pt", "4h", 0, 0.2499, 0.5], ["Pt", "8j", 0.1661, 0.2492, 0.1626], ["Al", "2b", 0, 0.5, 0]], "relaxed_in": "r²SCAN", "starting_structure": "a calculated one from the Alexandria database"}, "ground_state": {"method": "r²SCAN", "program": "dft", "energy_above_hull_meV_per_atom": 5, "magnetic_order": "ferromagnetic"}, "notes_on_the_results": {"notes": ["Spin–orbit coupling is added to the collinear state by second variation. In r²SCAN the spin moments within atomic spheres are Ni1 1.01, Ni2 0.94, Ni3 0.98, Pt1 0.25, Pt2 0.29 μB.", "The easiest direction is b. Spins along [0.12 0 1] cost 0.167 meV per magnetic atom more, and along [1 0 −0.83], the hardest, 0.318. The barrier between the first two is K = 0.84 MJ/m³, to within about 0.14 from the k-points and how they are summed.", "In meV per magnetic atom, the energy along [0.12 0 1] less that along b is made of +0.170 from spin–orbit coupling in second variation with smearing, −0.003 from removing the smearing and +0.001 from the dipolar fields between the atoms (without a sample's shape). Half the change in each element's spin–orbit energy is Ni −0.462, Pt +0.645, Al +0.000. That splits what two elements cause together equally between them, and would add up to the first part if second order were exact.", "Orbital moments are means over a site's atoms, projected on orthogonalised (Löwdin) atomic orbitals, in second variation, and positive where parallel to the atom's spin.", "The elements' parts nearly cancel, so second variation may be far off a self-consistent result.", "The dipolar part is summed over the spin density of the run without spin–orbit coupling. It leaves out each atom's field on itself, taking an atom to be all the points that lie nearest to it.", "In its projected form, r²SCAN sees the spin density only along the direction that is being tested, so a tilt of the spins away from that direction has no exchange field. Symmetry lets the spins cant when they lie along some of these directions. The projected form leaves out the energy of that canting, which can exceed the whole anisotropy, and reverse its sign.", "The finest k-mesh has 8,748 points. The directions' energies are summed on it by tetrahedra, which have no smearing but converge more slowly with the k-mesh. The density, the spin and orbital moments and the elements' shares have a Gaussian smearing of 0.1 eV. The PAW data and the cutoff, of 627 eV, are the defaults of the DFT code."]}, "run_times": {"this_property": ["r²SCAN single point (12 atoms, 324 k-points, spin-polarised): 48 s on 8 vCPUs (Intel Xeon).", "NumPy and SciPy, dipolar sum over the spin density: 4 s on 8 vCPUs (Intel Xeon).", "r²SCAN single point with force-theorem magnetic anisotropy, continued from the converged state, 2 runs (12 atoms, 324 k-points, spin-polarised): 7.1 min (2,592-point k-mesh for the non-self-consistent bands) and 18 min (8,748-point k-mesh for the non-self-consistent bands) on 8 vCPUs (Intel Xeon).", "Together these used 3.5 vCPU-hours."]}}